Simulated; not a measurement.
{"formula": "Co2Al9", "space_group": "P2_1/c", "property": "Bader charges", "method": {"name": "r²SCAN, with Bader's analysis of the density", "program": "our DFT code", "known_error": "In our tests on over 100 crystals, our DFT code's and VASP's mean charges of an element differed by 0.01 e in the median, and by about 0.3 e at most, in perchlorates, where our DFT code's match a calculation with all the electrons."}, "notes": ["Sites are numbered by element in the order of the structure's list, and are given only where an element's atoms differ by 0.05 e or more.", "A Bader charge is not an oxidation state: in a salt it's usually smaller, and in an alloy it also counts how the atoms share the space.", "Our own script averages the atoms' charges, and gives any maximum of the density on a bond between two like atoms of a non-metal or metalloid to those atoms.", "Electrons between the atoms, as in an electride, count as an atom's unless the density has a maximum there."], "values": {"mean_charges_e": {"Co": -5.07, "Al": 1.13}, "charges_of_unlike_sites_e": {"Al1": 1.54, "Al2": 1.13, "Al3": 1.04, "Al4": 0.96, "Al5": 1.17}, "mean_basin_volumes_Å3": {"Co": 32.6, "Al": 10.7}}, "structure": {"cell": {"a": 6.144, "b": 6.234, "c": 8.472, "beta": 95.1}, "sites": [["Co", "4e", 0.2636, 0.1178, 0.8335], ["Al", "2a", 0, 0, 0], ["Al", "4e", 0.0874, 0.7101, 0.2297], ["Al", "4e", 0.2159, 0.1142, 0.5435], ["Al", "4e", 0.3905, 0.6916, 0.4972], ["Al", "4e", 0.4068, 0.0362, 0.2671]], "relaxed_in": "r²SCAN", "starting_structure": "a calculated one from the Materials Project"}, "ground_state": {"method": "r²SCAN", "program": "our DFT code", "energy_above_hull_meV_per_atom": 0, "magnetic_order": "none"}, "run_times": {"this_property": ["Our DFT code, r²SCAN single point with Bader charges (22 atoms, 280 k-points): 35 s on 16 vCPUs (Intel Xeon)."]}}